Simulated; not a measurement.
{"material": "amorphous La₂Sr₂O₅ on 4H-SiC", "family": "amorphous insulators on GaN and silicon carbide", "design": {"channel": "4H-SiC", "host": "La", "guest": "Sr", "share": 0.5, "nitrogen": 0}, "what": "one periodic stack of amorphous La₂Sr₂O₅ and 4H-SiC(0001), with two interfaces", "formula": "La20Sr20C120H24O62Si120", "method": "Quenched from the melt with the learned potential PET-MAD, and partly relaxed in r²SCAN with the channel's inner planes held. The barriers use this stack's line-up, HSE06 edges for the channel, and dielectric-dependent PBE0 edges for the vibrating glass. The channel is two mirrored halves, whose backs are capped with hydrogen and face each other across a gap.", "check_against_measurements": {"summary": "Barriers for holes were compared with 18 photoemission values from three groups, mostly of simple oxides on GaN. A change of insulator within one group's values was 0.63 eV off, against 1.03 eV for predicting no change, but among the metal oxides alone it was hardly better than predicting no change. Barriers for electrons failed the same check (1.6 eV off, no better than no change), and oxynitrides, the interface's own dipole and the other properties are unchecked.", "properties": {"barrier for holes": {"bar": "missed, with an error in a change of 0.63 eV, where 0.5 was allowed and predicting no change gives 1.03", "least_change_taken_as_resolved": "0.65 eV"}}, "failed": {"barrier for electrons": "an error in a change of 1.63 eV, against a bar of 0.50 and 1.60 for predicting no change"}}, "known_limit": "Against 12 measured cases on GaN and SiC, ten of this method's conduction edges were within about 0.8 eV, as often high as low. MgO's was about 3 eV too low, and that of an oxide of Al and Ti 1.5 eV too high. So a change in the barrier for electrons between insulators was no better than predicting none.", "caveats": ["By our own rule, a cell is partly crystallised if its cations' strongest Bragg peak is over half a perfect crystal's. Glassy ones have 0.15 to 0.4 of it, and some lie between.", "The hybrid's gaps of these glasses can miss those of real films by about 2 eV either way. Silica's is 9.9 eV against a measured 8.9 (Afanas'ev and Stesmans, 2000), and MgO's barriers on GaN are 2.3 eV for holes and 0.1 for electrons, against a measured 1.2 and 2.8 (Supardan and colleagues, 2019)."], "quench_ps": 13.8, "partly_crystallised": false, "strongest_bragg_peak_of_the_cations": 0.468, "barriers_ev": {"electrons": -0.055, "holes": 1.462}, "r2scan_gap_at_one_k_point_ev": 1.112, "largest_force_left_ev_angstrom": 0.221, "structure_from_learned_potential": {"lattice_angstrom": [[9.228, 5.328, 0.0], [-9.228, 5.328, 0.0], [0.0, 0.0, 49.209]], "sites_fractional": [["Si", 0.0, 0.4973, 0.5584], ["Si", 0.167, 0.8344, 0.5581], ["Si", 0.0034, 0.0012, 0.5581], ["Si", 0.1679, 0.332, 0.5583], ["Si", 0.3343, 0.6654, 0.5596], ["Si", 0.3386, 0.1691, 0.5582], ["Si", 0.5048, 0.504, 0.5575], ["Si", 0.6652, 0.8345, 0.5469], ["Si", 0.5, 0.0033, 0.5583], ["Si", 0.6683, 0.3366, 0.549], ["Si", 0.8358, 0.675, 0.5576], ["Si", 0.8324, 0.165, 0.5583], ["C", 0.1674, 0.6653, 0.5456], ["C", 0.3348, 0.001, 0.5445], ["C", 0.1694, 0.167, 0.5448], ["C", 0.3355, 0.5009, 0.5451], ["C", 0.4974, 0.8348, 0.5444], ["C", 0.5014, 0.3367, 0.5434], ["C", 0.6683, 0.6683, 0.5429], ["C", 0.8351, 0.0013, 0.5438], ["C", 0.6677, 0.1679, 0.5441], ["C", 0.8362, 0.5055, 0.5447], ["C", 0.0018, 0.8355, 0.544], ["C", 0.9992, 0.3311, 0.5449], ["Si", 0.1669, 0.6659, 0.5067], ["Si", 0.3328, 1.0, 0.5063], ["Si", 0.1672, 0.1663, 0.5064], ["Si", 0.3328, 0.4999, 0.5066], ["Si", 0.4976, 0.833, 0.5052], ["Si", 0.4988, 0.3333, 0.505], ["Si", 0.667, 0.6662, 0.5046], ["Si", 0.8353, 0.0014, 0.505], ["Si", 0.6667, 0.1664, 0.5052], ["Si", 0.8351, 0.502, 0.5053], ["Si", 0.001, 0.8343, 0.506], ["Si", 0.0004, 0.3333, 0.5064], ["C", 0.1667, 0.5, 0.493], ["C", 0.3333, 0.8333, 0.493], ["C", 0.1667, 1.0, 0.493], ["C", 0.3333, 0.3333, 0.493], ["C", 0.5, 0.6667, 0.493], ["C", 0.5, 0.1667, 0.493], ["C", 0.6667, 0.5, 0.493], ["C", 0.8333, 0.8333, 0.493], ["C", 0.6667, 1.0, 0.493], ["C", 0.8333, 0.3333, 0.493], ["C", 0.0, 0.6667, 0.493], ["C", 0.0, 0.1667, 0.493], ["Si", 0.1667, 0.5, 0.4546], ["Si", 0.3333, 0.8333, 0.4546], ["Si", 0.1667, 1.0, 0.4546], ["Si", 0.3333, 0.3333, 0.4546], ["Si", 0.5, 0.6667, 0.4546], ["Si", 0.5, 0.1667, 0.4546], ["Si", 0.6667, 0.5, 0.4546], ["Si", 0.8333, 0.8333, 0.4546], ["Si", 0.6667, 1.0, 0.4546], ["Si", 0.8333, 0.3333, 0.4546], ["Si", 0.0, 0.6667, 0.4546], ["Si", 0.0, 0.1667, 0.4546], ["C", 0.1667, 0.6667, 0.4417], ["C", 0.3333, 0.0, 0.4417], ["C", 0.1667, 0.1667, 0.4417], ["C", 0.3333, 0.5, 0.4417], ["C", 0.5, 0.8333, 0.4417], ["C", 0.5, 0.3333, 0.4417], ["C", 0.6667, 0.6667, 0.4417], ["C", 0.8333, 0.0, 0.4417], ["C", 0.6667, 0.1667, 0.4417], ["C", 0.8333, 0.5, 0.4417], ["C", 0.0, 0.8333, 0.4417], ["C", 0.0, 0.3333, 0.4417], ["Si", 0.1667, 0.6667, 0.4034], ["Si", 0.3333, 0.0, 0.4034], ["Si", 0.1667, 0.1667, 0.4034], ["Si", 0.3333, 0.5, 0.4034], ["Si", 0.5, 0.8333, 0.4034], ["Si", 0.5, 0.3333, 0.4034], ["Si", 0.6667, 0.6667, 0.4034], ["Si", 0.8333, 0.0, 0.4034], ["Si", 0.6667, 0.1667, 0.4034], ["Si", 0.8333, 0.5, 0.4034], ["Si", 0.0, 0.8333, 0.4034], ["Si", 0.0, 0.3333, 0.4034], ["C", 1.0, 0.5, 0.3907], ["C", 0.1667, 0.8333, 0.3907], ["C", 0.0, 0.0, 0.3907], ["C", 0.1667, 0.3333, 0.3907], ["C", 0.3333, 0.6667, 0.3907], ["C", 0.3333, 0.1667, 0.3907], ["C", 0.5, 0.5, 0.3907], ["C", 0.6667, 0.8333, 0.3907], ["C", 0.5, 1.0, 0.3907], ["C", 0.6667, 0.3333, 0.3907], ["C", 0.8333, 0.6667, 0.3907], ["C", 0.8333, 0.1667, 0.3907], ["Si", 1.0, 0.5, 0.3522], ["Si", 0.1667, 0.8333, 0.3522], ["Si", 0.0, 0.0, 0.3522], ["Si", 0.1667, 0.3333, 0.3522], ["Si", 0.3333, 0.6667, 0.3522], ["Si", 0.3333, 0.1667, 0.3522], ["Si", 0.5, 0.5, 0.3522], ["Si", 0.6667, 0.8333, 0.3522], ["Si", 0.5, 1.0, 0.3522], ["Si", 0.6667, 0.3333, 0.3522], ["Si", 0.8333, 0.6667, 0.3522], ["Si", 0.8333, 0.1667, 0.3522], ["C", 0.1667, 0.6667, 0.3394], ["C", 0.3333, 0.0, 0.3394], ["C", 0.1667, 0.1667, 0.3394], ["C", 0.3333, 0.5, 0.3394], ["C", 0.5, 0.8333, 0.3394], ["C", 0.5, 0.3333, 0.3394], ["C", 0.6667, 0.6667, 0.3394], ["C", 0.8333, 0.0, 0.3394], ["C", 0.6667, 0.1667, 0.3394], ["C", 0.8333, 0.5, 0.3394], ["C", 0.0, 0.8333, 0.3394], ["C", 0.0, 0.3333, 0.3394], ["H", 0.1667, 0.6667, 0.3177], ["H", 0.3333, 0.0, 0.3177], ["H", 0.1667, 0.1667, 0.3177], ["H", 0.3333, 0.5, 0.3177], ["H", 0.5, 0.8333, 0.3177], ["H", 0.5, 0.3333, 0.3177], ["H", 0.6667, 0.6667, 0.3177], ["H", 0.8333, 0.0, 0.3177], ["H", 0.6667, 0.1667, 0.3177], ["H", 0.8333, 0.5, 0.3177], ["H", 0.0, 0.8333, 0.3177], ["H", 0.0, 0.3333, 0.3177], ["Si", 0.9988, 0.5033, 0.9981], ["Si", 0.173, 0.8375, 0.9972], ["Si", 0.9974, 0.9931, 0.9978], ["Si", 0.1674, 0.3401, 0.9991], ["Si", 0.3383, 0.6715, 0.9999], ["Si", 0.3333, 0.1727, 0.9978], ["Si", 0.496, 0.5074, 0.0006], ["Si", 0.6685, 0.834, 0.0125], ["Si", 0.506, 0.004, 0.9995], ["Si", 0.6642, 0.3332, 0.9987], ["Si", 0.8291, 0.6641, 0.9985], ["Si", 0.8344, 0.1645, 0.9992], ["C", 0.1686, 0.6693, 0.0114], ["C", 0.3372, 0.0051, 0.0112], ["C", 0.1633, 0.1664, 0.0109], ["C", 0.3317, 0.5035, 0.0137], ["C", 0.5019, 0.837, 0.0141], ["C", 0.4993, 0.3381, 0.0117], ["C", 0.6672, 0.6659, 0.0142], ["C", 0.837, 0.0008, 0.0135], ["C", 0.6694, 0.1693, 0.0123], ["C", 0.8312, 0.4998, 0.0117], ["C", 0.0006, 0.8303, 0.0112], ["C", 0.9983, 0.3351, 0.0118], ["Si", 0.1662, 0.6667, 0.0503], ["Si", 0.3337, 0.0013, 0.0503], ["Si", 0.1663, 0.1663, 0.0501], ["Si", 0.3321, 0.4998, 0.0514], ["Si", 0.4986, 0.834, 0.0526], ["Si", 0.4993, 0.3335, 0.0506], ["Si", 0.667, 0.6649, 0.0526], ["Si", 0.8359, 0.0019, 0.0523], ["Si", 0.6673, 0.1681, 0.0508], ["Si", 0.8334, 0.4999, 0.0505], ["Si", 0.001, 0.8327, 0.0502], ["Si", 0.9996, 0.3343, 0.0505], ["C", 0.1667, 0.5, 0.0638], ["C", 0.3333, 0.8333, 0.0638], ["C", 0.1667, 1.0, 0.0638], ["C", 0.3333, 0.3333, 0.0638], ["C", 0.5, 0.6667, 0.0638], ["C", 0.5, 0.1667, 0.0638], ["C", 0.6667, 0.5, 0.0638], ["C", 0.8333, 0.8333, 0.0638], ["C", 0.6667, 1.0, 0.0638], ["C", 0.8333, 0.3333, 0.0638], ["C", 0.0, 0.6667, 0.0638], ["C", 0.0, 0.1667, 0.0638], ["Si", 0.1667, 0.5, 0.1023], ["Si", 0.3333, 0.8333, 0.1023], ["Si", 0.1667, 1.0, 0.1023], ["Si", 0.3333, 0.3333, 0.1023], ["Si", 0.5, 0.6667, 0.1023], ["Si", 0.5, 0.1667, 0.1023], ["Si", 0.6667, 0.5, 0.1023], ["Si", 0.8333, 0.8333, 0.1023], ["Si", 0.6667, 1.0, 0.1023], ["Si", 0.8333, 0.3333, 0.1023], ["Si", 0.0, 0.6667, 0.1023], ["Si", 0.0, 0.1667, 0.1023], ["C", 0.1667, 0.6667, 0.1152], ["C", 0.3333, 0.0, 0.1152], ["C", 0.1667, 0.1667, 0.1152], ["C", 0.3333, 0.5, 0.1152], ["C", 0.5, 0.8333, 0.1152], ["C", 0.5, 0.3333, 0.1152], ["C", 0.6667, 0.6667, 0.1152], ["C", 0.8333, 0.0, 0.1152], ["C", 0.6667, 0.1667, 0.1152], ["C", 0.8333, 0.5, 0.1152], ["C", 0.0, 0.8333, 0.1152], ["C", 0.0, 0.3333, 0.1152], ["Si", 0.1667, 0.6667, 0.1535], ["Si", 0.3333, 0.0, 0.1535], ["Si", 0.1667, 0.1667, 0.1535], ["Si", 0.3333, 0.5, 0.1535], ["Si", 0.5, 0.8333, 0.1535], ["Si", 0.5, 0.3333, 0.1535], ["Si", 0.6667, 0.6667, 0.1535], ["Si", 0.8333, 0.0, 0.1535], ["Si", 0.6667, 0.1667, 0.1535], ["Si", 0.8333, 0.5, 0.1535], ["Si", 0.0, 0.8333, 0.1535], ["Si", 0.0, 0.3333, 0.1535], ["C", 1.0, 0.5, 0.1662], ["C", 0.1667, 0.8333, 0.1662], ["C", 0.0, 0.0, 0.1662], ["C", 0.1667, 0.3333, 0.1662], ["C", 0.3333, 0.6667, 0.1662], ["C", 0.3333, 0.1667, 0.1662], ["C", 0.5, 0.5, 0.1662], ["C", 0.6667, 0.8333, 0.1662], ["C", 0.5, 1.0, 0.1662], ["C", 0.6667, 0.3333, 0.1662], ["C", 0.8333, 0.6667, 0.1662], ["C", 0.8333, 0.1667, 0.1662], ["Si", 1.0, 0.5, 0.2047], ["Si", 0.1667, 0.8333, 0.2047], ["Si", 0.0, 0.0, 0.2047], ["Si", 0.1667, 0.3333, 0.2047], ["Si", 0.3333, 0.6667, 0.2047], ["Si", 0.3333, 0.1667, 0.2047], ["Si", 0.5, 0.5, 0.2047], ["Si", 0.6667, 0.8333, 0.2047], ["Si", 0.5, 1.0, 0.2047], ["Si", 0.6667, 0.3333, 0.2047], ["Si", 0.8333, 0.6667, 0.2047], ["Si", 0.8333, 0.1667, 0.2047], ["C", 0.1667, 0.6667, 0.2175], ["C", 0.3333, 0.0, 0.2175], ["C", 0.1667, 0.1667, 0.2175], ["C", 0.3333, 0.5, 0.2175], ["C", 0.5, 0.8333, 0.2175], ["C", 0.5, 0.3333, 0.2175], ["C", 0.6667, 0.6667, 0.2175], ["C", 0.8333, 0.0, 0.2175], ["C", 0.6667, 0.1667, 0.2175], ["C", 0.8333, 0.5, 0.2175], ["C", 0.0, 0.8333, 0.2175], ["C", 0.0, 0.3333, 0.2175], ["H", 0.1667, 0.6667, 0.2392], ["H", 0.3333, 0.0, 0.2392], ["H", 0.1667, 0.1667, 0.2392], ["H", 0.3333, 0.5, 0.2392], ["H", 0.5, 0.8333, 0.2392], ["H", 0.5, 0.3333, 0.2392], ["H", 0.6667, 0.6667, 0.2392], ["H", 0.8333, 0.0, 0.2392], ["H", 0.6667, 0.1667, 0.2392], ["H", 0.8333, 0.5, 0.2392], ["H", 0.0, 0.8333, 0.2392], ["H", 0.0, 0.3333, 0.2392], ["O", 0.8291, 0.6877, 0.5899], ["O", 0.8219, 0.165, 0.796], ["O", 0.3513, 0.6757, 0.5924], ["La", 0.9189, 0.1936, 0.8757], ["Sr", 0.6528, 0.8637, 0.9524], ["O", 0.74, 0.9634, 0.859], ["O", 0.4136, 0.0967, 0.6472], ["O", 0.8398, 0.337, 0.8591], ["O", 0.3051, 0.6355, 0.8955], ["O", 0.823, 0.5628, 0.7804], ["O", 0.0516, 0.3265, 0.9123], ["O", 0.9953, 0.5086, 0.9647], ["O", 0.2852, 0.9185, 0.8975], ["La", 0.6609, 0.936, 0.8158], ["Sr", 0.1829, 0.0696, 0.6232], ["O", 0.1773, 0.3625, 0.9665], ["O", 0.3627, 0.3526, 0.7825], ["O", 0.1136, 0.839, 0.6469], ["Sr", 0.2944, 0.6962, 0.8105], ["La", 0.4239, 0.9184, 0.7465], ["O", 0.4813, 0.7631, 0.775], ["Sr", 0.3386, 0.8616, 0.6225], ["Sr", 0.9802, 0.3044, 0.6223], ["O", 0.8141, 0.1425, 0.5905], ["O", 0.9156, 0.6305, 0.7061], ["La", 0.1706, 0.9956, 0.8678], ["O", 0.2225, 0.8378, 0.7762], ["O", 0.6723, 0.9829, 0.7287], ["La", 0.782, 0.777, 0.8767], ["Sr", 0.7396, 0.8207, 0.7551], ["Sr", 0.9861, 0.7825, 0.9356], ["La", 0.3567, 0.5242, 0.7507], ["La", 0.4055, 0.0538, 0.9351], ["La", 0.4219, 0.1232, 0.8092], ["O", 0.5947, 0.5943, 0.7343], ["O", 0.8331, 0.3641, 0.7366], ["O", 0.1216, 0.2747, 0.8487], ["O", 0.4717, 0.6568, 0.8415], ["O", 0.59, 0.3415, 0.83], ["O", 0.7458, 0.5561, 0.9005], ["Sr", 0.576, 0.5496, 0.8108], ["Sr", 0.2365, 0.1162, 0.7498], ["O", 0.5006, 0.5431, 0.9685], ["O", 0.162, 0.8358, 0.5907], ["La", 0.8313, 0.3959, 0.6853], ["O", 0.9798, 0.4844, 0.5911], ["O", 0.9942, 0.9684, 0.8983], ["O", 0.7558, 0.7995, 0.8029], ["La", 0.8764, 0.1857, 0.7485], ["Sr", 0.8415, 0.3889, 0.8123], ["La", 0.1998, 0.5532, 0.9367], ["Sr", 0.752, 0.8595, 0.6093], ["O", 0.1675, 0.3306, 0.591], ["O", 0.6237, 0.7871, 0.9076], ["O", 0.2794, 0.3147, 0.7192], ["Sr", 0.1531, 0.7591, 0.689], ["O", 0.9758, 0.9718, 0.9651], ["Sr", 0.7061, 0.6259, 0.6858], ["O", 0.0674, 0.5101, 0.6584], ["O", 0.7986, 0.652, 0.9659], ["O", 0.511, 0.0092, 0.5906], ["Sr", 0.3276, 0.4522, 0.8743], ["O", 0.6009, 0.3543, 0.7007], ["O", 0.2446, 0.2939, 0.6549], ["O", 0.9327, 0.2158, 0.6987], ["O", 0.985, 0.801, 0.8503], ["O", 0.3656, 0.1868, 0.5902], ["O", 0.4432, 0.9427, 0.833], ["La", 0.3793, 0.1937, 0.6844], ["O", 0.1871, 0.8482, 0.964], ["O", 0.1317, 0.4619, 0.7827], ["O", 0.3678, 0.696, 0.9676], ["La", 0.58, 0.4572, 0.9372], ["O", 0.5226, 0.9945, 0.9668], ["Sr", 0.606, 0.243, 0.6185], ["La", 0.1647, 0.3931, 0.6887], ["O", 0.7164, 0.834, 0.6572], ["O", 0.1942, 0.0713, 0.8181], ["La", 0.4759, 0.8512, 0.8806], ["La", 0.6453, 0.4064, 0.7479], ["Sr", 0.0355, 0.5999, 0.7512], ["O", 0.3358, 0.1851, 0.9644], ["O", 0.4102, 0.2953, 0.9019], ["La", 0.7239, 0.0202, 0.6803], ["O", 0.989, 0.9992, 0.5907], ["O", 0.9995, 0.0586, 0.7644], ["O", 0.7519, 0.4894, 0.6487], ["O", 0.8305, 0.1349, 0.9669], ["La", 0.1184, 0.243, 0.8034], ["Sr", 0.9943, 0.8298, 0.8021], ["La", 0.9581, 0.6412, 0.624], ["O", 0.6538, 0.3248, 0.9652], ["La", 0.6377, 0.3278, 0.8766], ["O", 0.5322, 0.5175, 0.5894], ["Sr", 0.8263, 0.2965, 0.9376], ["Sr", 0.1253, 0.1717, 0.9364], ["O", 0.3035, 0.9905, 0.7137], ["Sr", 0.359, 0.4816, 0.6193], ["O", 0.4953, 0.1507, 0.7643], ["O", 0.7569, 0.1919, 0.6512], ["O", 0.6201, 0.1414, 0.9054], ["O", 0.2408, 0.6119, 0.7195]]}, "structure_after_r2scan": {"lattice_angstrom": [[9.228, 5.328, 0.0], [-9.228, 5.328, 0.0], [0.0, 0.0, 49.209]], "sites_fractional": [["Si", 0.0019, 0.4952, 0.5588], ["Si", 0.1662, 0.8318, 0.5586], ["Si", 0.9973, 0.9974, 0.5591], ["Si", 0.1664, 0.3302, 0.558], ["Si", 0.3364, 0.6618, 0.5595], ["Si", 0.3353, 0.1678, 0.5588], ["Si", 0.5064, 0.5069, 0.5571], ["Si", 0.6662, 0.8359, 0.5472], ["Si", 0.4963, 0.9977, 0.5579], ["Si", 0.6669, 0.3346, 0.549], ["Si", 0.8379, 0.6705, 0.5575], ["Si", 0.8296, 0.167, 0.558], ["C", 0.1684, 0.6643, 0.5459], ["C", 0.3327, 0.0001, 0.5449], ["C", 0.166, 0.1635, 0.5453], ["C", 0.335, 0.4979, 0.5447], ["C", 0.4973, 0.8322, 0.5438], ["C", 0.5005, 0.3361, 0.544], ["C", 0.6714, 0.6703, 0.5431], ["C", 0.8343, 0.003, 0.544], ["C", 0.6637, 0.1654, 0.5438], ["C", 0.8362, 0.5017, 0.5446], ["C", 0.0014, 0.8341, 0.5445], ["C", 0.9991, 0.3305, 0.5446], ["Si", 0.1671, 0.6654, 0.507], ["Si", 0.3323, 0.9999, 0.5066], ["Si", 0.1664, 0.165, 0.5068], ["Si", 0.3327, 0.4993, 0.5065], ["Si", 0.4975, 0.8324, 0.5051], ["Si", 0.4984, 0.333, 0.5052], ["Si", 0.6676, 0.6669, 0.5046], ["Si", 0.8354, 0.0017, 0.5051], ["Si", 0.6659, 0.1662, 0.5051], ["Si", 0.8353, 0.5012, 0.5054], ["Si", 0.0011, 0.8342, 0.5064], ["Si", 0.0004, 0.3332, 0.5064], ["C", 0.1667, 0.5, 0.493], ["C", 0.3333, 0.8333, 0.493], ["C", 0.1667, 1.0, 0.493], ["C", 0.3333, 0.3333, 0.493], ["C", 0.5, 0.6667, 0.493], ["C", 0.5, 0.1667, 0.493], ["C", 0.6667, 0.5, 0.493], ["C", 0.8333, 0.8333, 0.493], ["C", 0.6667, 1.0, 0.493], ["C", 0.8333, 0.3333, 0.493], ["C", 0.0, 0.6667, 0.493], ["C", 0.0, 0.1667, 0.493], ["Si", 0.1667, 0.5, 0.4546], ["Si", 0.3333, 0.8333, 0.4546], ["Si", 0.1667, 1.0, 0.4546], ["Si", 0.3333, 0.3333, 0.4546], ["Si", 0.5, 0.6667, 0.4546], ["Si", 0.5, 0.1667, 0.4546], ["Si", 0.6667, 0.5, 0.4546], ["Si", 0.8333, 0.8333, 0.4546], ["Si", 0.6667, 1.0, 0.4546], ["Si", 0.8333, 0.3333, 0.4546], ["Si", 0.0, 0.6667, 0.4546], ["Si", 0.0, 0.1667, 0.4546], ["C", 0.1667, 0.6667, 0.4417], ["C", 0.3333, 0.0, 0.4417], ["C", 0.1667, 0.1667, 0.4417], ["C", 0.3333, 0.5, 0.4417], ["C", 0.5, 0.8333, 0.4417], ["C", 0.5, 0.3333, 0.4417], ["C", 0.6667, 0.6667, 0.4417], ["C", 0.8333, 0.0, 0.4417], ["C", 0.6667, 0.1667, 0.4417], ["C", 0.8333, 0.5, 0.4417], ["C", 0.0, 0.8333, 0.4417], ["C", 0.0, 0.3333, 0.4417], ["Si", 0.1667, 0.6667, 0.4034], ["Si", 0.3333, 0.0, 0.4034], ["Si", 0.1667, 0.1667, 0.4034], ["Si", 0.3333, 0.5, 0.4034], ["Si", 0.5, 0.8333, 0.4034], ["Si", 0.5, 0.3333, 0.4034], ["Si", 0.6667, 0.6667, 0.4034], ["Si", 0.8333, 0.0, 0.4034], ["Si", 0.6667, 0.1667, 0.4034], ["Si", 0.8333, 0.5, 0.4034], ["Si", 0.0, 0.8333, 0.4034], ["Si", 0.0, 0.3333, 0.4034], ["C", 1.0, 0.5, 0.3907], ["C", 0.1667, 0.8333, 0.3907], ["C", 0.0, 0.0, 0.3907], ["C", 0.1667, 0.3333, 0.3907], ["C", 0.3333, 0.6667, 0.3907], ["C", 0.3333, 0.1667, 0.3907], ["C", 0.5, 0.5, 0.3907], ["C", 0.6667, 0.8333, 0.3907], ["C", 0.5, 1.0, 0.3907], ["C", 0.6667, 0.3333, 0.3907], ["C", 0.8333, 0.6667, 0.3907], ["C", 0.8333, 0.1667, 0.3907], ["Si", 1.0, 0.5, 0.3522], ["Si", 0.1667, 0.8333, 0.3522], ["Si", 0.0, 0.0, 0.3522], ["Si", 0.1667, 0.3333, 0.3522], ["Si", 0.3333, 0.6667, 0.3522], ["Si", 0.3333, 0.1667, 0.3522], ["Si", 0.5, 0.5, 0.3522], ["Si", 0.6667, 0.8333, 0.3522], ["Si", 0.5, 1.0, 0.3522], ["Si", 0.6667, 0.3333, 0.3522], ["Si", 0.8333, 0.6667, 0.3522], ["Si", 0.8333, 0.1667, 0.3522], ["C", 0.1667, 0.6667, 0.3394], ["C", 0.3333, 0.0, 0.3394], ["C", 0.1667, 0.1667, 0.3394], ["C", 0.3333, 0.5, 0.3394], ["C", 0.5, 0.8333, 0.3394], ["C", 0.5, 0.3333, 0.3394], ["C", 0.6667, 0.6667, 0.3394], ["C", 0.8333, 0.0, 0.3394], ["C", 0.6667, 0.1667, 0.3394], ["C", 0.8333, 0.5, 0.3394], ["C", 0.0, 0.8333, 0.3394], ["C", 0.0, 0.3333, 0.3394], ["H", 0.1667, 0.6667, 0.3177], ["H", 0.3333, 0.0, 0.3177], ["H", 0.1667, 0.1667, 0.3177], ["H", 0.3333, 0.5, 0.3177], ["H", 0.5, 0.8333, 0.3177], ["H", 0.5, 0.3333, 0.3177], ["H", 0.6667, 0.6667, 0.3177], ["H", 0.8333, 0.0, 0.3177], ["H", 0.6667, 0.1667, 0.3177], ["H", 0.8333, 0.5, 0.3177], ["H", 0.0, 0.8333, 0.3177], ["H", 0.0, 0.3333, 0.3177], ["Si", 0.9963, 0.5001, 0.9985], ["Si", 0.1705, 0.8356, 0.9973], ["Si", 0.9941, 0.99, 0.9988], ["Si", 0.1659, 0.3381, 0.9996], ["Si", 0.3346, 0.6676, 0.0], ["Si", 0.3304, 0.1697, 0.9983], ["Si", 0.4948, 0.5049, 0.0008], ["Si", 0.6674, 0.8328, 0.0117], ["Si", 0.5045, 0.0025, 0.9994], ["Si", 0.6619, 0.3312, 0.9985], ["Si", 0.8285, 0.662, 0.9994], ["Si", 0.8328, 0.1631, 0.9992], ["C", 0.1663, 0.6673, 0.0115], ["C", 0.3354, 0.0028, 0.0114], ["C", 0.1613, 0.1647, 0.0113], ["C", 0.3303, 0.5012, 0.0139], ["C", 0.5, 0.8345, 0.0138], ["C", 0.4975, 0.3358, 0.0118], ["C", 0.6661, 0.6653, 0.0144], ["C", 0.8348, 0.9996, 0.0139], ["C", 0.6679, 0.1678, 0.0123], ["C", 0.8295, 0.4973, 0.0121], ["C", 0.9996, 0.8286, 0.0118], ["C", 0.9972, 0.3333, 0.0121], ["Si", 0.1658, 0.6662, 0.0502], ["Si", 0.3337, 0.001, 0.0501], ["Si", 0.1658, 0.1659, 0.0501], ["Si", 0.3317, 0.4993, 0.0514], ["Si", 0.4984, 0.8335, 0.0525], ["Si", 0.499, 0.3331, 0.0504], ["Si", 0.6669, 0.665, 0.0527], ["Si", 0.8353, 0.0015, 0.0524], ["Si", 0.667, 0.1679, 0.0506], ["Si", 0.8331, 0.4992, 0.0505], ["Si", 0.0009, 0.8322, 0.0503], ["Si", 0.9992, 0.3339, 0.0504], ["C", 0.1667, 0.5, 0.0638], ["C", 0.3333, 0.8333, 0.0638], ["C", 0.1667, 1.0, 0.0638], ["C", 0.3333, 0.3333, 0.0638], ["C", 0.5, 0.6667, 0.0638], ["C", 0.5, 0.1667, 0.0638], ["C", 0.6667, 0.5, 0.0638], ["C", 0.8333, 0.8333, 0.0638], ["C", 0.6667, 1.0, 0.0638], ["C", 0.8333, 0.3333, 0.0638], ["C", 0.0, 0.6667, 0.0638], ["C", 0.0, 0.1667, 0.0638], ["Si", 0.1667, 0.5, 0.1023], ["Si", 0.3333, 0.8333, 0.1023], ["Si", 0.1667, 1.0, 0.1023], ["Si", 0.3333, 0.3333, 0.1023], ["Si", 0.5, 0.6667, 0.1023], ["Si", 0.5, 0.1667, 0.1023], ["Si", 0.6667, 0.5, 0.1023], ["Si", 0.8333, 0.8333, 0.1023], ["Si", 0.6667, 1.0, 0.1023], ["Si", 0.8333, 0.3333, 0.1023], ["Si", 0.0, 0.6667, 0.1023], ["Si", 0.0, 0.1667, 0.1023], ["C", 0.1667, 0.6667, 0.1152], ["C", 0.3333, 0.0, 0.1152], ["C", 0.1667, 0.1667, 0.1152], ["C", 0.3333, 0.5, 0.1152], ["C", 0.5, 0.8333, 0.1152], ["C", 0.5, 0.3333, 0.1152], ["C", 0.6667, 0.6667, 0.1152], ["C", 0.8333, 0.0, 0.1152], ["C", 0.6667, 0.1667, 0.1152], ["C", 0.8333, 0.5, 0.1152], ["C", 0.0, 0.8333, 0.1152], ["C", 0.0, 0.3333, 0.1152], ["Si", 0.1667, 0.6667, 0.1535], ["Si", 0.3333, 0.0, 0.1535], ["Si", 0.1667, 0.1667, 0.1535], ["Si", 0.3333, 0.5, 0.1535], ["Si", 0.5, 0.8333, 0.1535], ["Si", 0.5, 0.3333, 0.1535], ["Si", 0.6667, 0.6667, 0.1535], ["Si", 0.8333, 0.0, 0.1535], ["Si", 0.6667, 0.1667, 0.1535], ["Si", 0.8333, 0.5, 0.1535], ["Si", 0.0, 0.8333, 0.1535], ["Si", 0.0, 0.3333, 0.1535], ["C", 1.0, 0.5, 0.1662], ["C", 0.1667, 0.8333, 0.1662], ["C", 0.0, 0.0, 0.1662], ["C", 0.1667, 0.3333, 0.1662], ["C", 0.3333, 0.6667, 0.1662], ["C", 0.3333, 0.1667, 0.1662], ["C", 0.5, 0.5, 0.1662], ["C", 0.6667, 0.8333, 0.1662], ["C", 0.5, 1.0, 0.1662], ["C", 0.6667, 0.3333, 0.1662], ["C", 0.8333, 0.6667, 0.1662], ["C", 0.8333, 0.1667, 0.1662], ["Si", 1.0, 0.5, 0.2047], ["Si", 0.1667, 0.8333, 0.2047], ["Si", 0.0, 0.0, 0.2047], ["Si", 0.1667, 0.3333, 0.2047], ["Si", 0.3333, 0.6667, 0.2047], ["Si", 0.3333, 0.1667, 0.2047], ["Si", 0.5, 0.5, 0.2047], ["Si", 0.6667, 0.8333, 0.2047], ["Si", 0.5, 1.0, 0.2047], ["Si", 0.6667, 0.3333, 0.2047], ["Si", 0.8333, 0.6667, 0.2047], ["Si", 0.8333, 0.1667, 0.2047], ["C", 0.1667, 0.6667, 0.2175], ["C", 0.3333, 0.0, 0.2175], ["C", 0.1667, 0.1667, 0.2175], ["C", 0.3333, 0.5, 0.2175], ["C", 0.5, 0.8333, 0.2175], ["C", 0.5, 0.3333, 0.2175], ["C", 0.6667, 0.6667, 0.2175], ["C", 0.8333, 0.0, 0.2175], ["C", 0.6667, 0.1667, 0.2175], ["C", 0.8333, 0.5, 0.2175], ["C", 0.0, 0.8333, 0.2175], ["C", 0.0, 0.3333, 0.2175], ["H", 0.1667, 0.6667, 0.2392], ["H", 0.3333, 0.0, 0.2392], ["H", 0.1667, 0.1667, 0.2392], ["H", 0.3333, 0.5, 0.2392], ["H", 0.5, 0.8333, 0.2392], ["H", 0.5, 0.3333, 0.2392], ["H", 0.6667, 0.6667, 0.2392], ["H", 0.8333, 0.0, 0.2392], ["H", 0.6667, 0.1667, 0.2392], ["H", 0.8333, 0.5, 0.2392], ["H", 0.0, 0.8333, 0.2392], ["H", 0.0, 0.3333, 0.2392], ["O", 0.8331, 0.6705, 0.5902], ["O", 0.8257, 0.0997, 0.7981], ["O", 0.3618, 0.6673, 0.5918], ["La", 0.9029, 0.1458, 0.8779], ["Sr", 0.6288, 0.8336, 0.952], ["O", 0.7054, 0.9092, 0.8623], ["O", 0.4024, 0.0542, 0.646], ["O", 0.837, 0.2929, 0.8577], ["O", 0.3236, 0.6279, 0.8979], ["O", 0.8132, 0.504, 0.7811], ["O", 0.0476, 0.3119, 0.9112], ["O", 0.9912, 0.5015, 0.9651], ["O", 0.2895, 0.9198, 0.8969], ["La", 0.6506, 0.8727, 0.8169], ["Sr", 0.1646, 0.0157, 0.6228], ["O", 0.1749, 0.3598, 0.9669], ["O", 0.3486, 0.2829, 0.7817], ["O", 0.1044, 0.7911, 0.6487], ["Sr", 0.2851, 0.6307, 0.8108], ["La", 0.4159, 0.8524, 0.7462], ["O", 0.4757, 0.7018, 0.7757], ["Sr", 0.3296, 0.8242, 0.6221], ["Sr", 0.9802, 0.2756, 0.6223], ["O", 0.8034, 0.1555, 0.59], ["O", 0.9006, 0.5675, 0.7074], ["La", 0.1554, 0.9885, 0.8681], ["O", 0.2195, 0.783, 0.7771], ["O", 0.67, 0.9176, 0.7286], ["La", 0.7717, 0.7323, 0.8771], ["Sr", 0.73, 0.7523, 0.7577], ["Sr", 0.9779, 0.7798, 0.9364], ["La", 0.344, 0.4577, 0.7516], ["La", 0.403, 0.0567, 0.9353], ["La", 0.404, 0.0538, 0.8086], ["O", 0.5833, 0.5286, 0.7362], ["O", 0.8263, 0.3025, 0.7382], ["O", 0.1122, 0.1988, 0.8525], ["O", 0.4409, 0.5709, 0.839], ["O", 0.5742, 0.2713, 0.8293], ["O", 0.7594, 0.5119, 0.9003], ["Sr", 0.5578, 0.4791, 0.8108], ["Sr", 0.2226, 0.0488, 0.7508], ["O", 0.5003, 0.542, 0.969], ["O", 0.1608, 0.83, 0.5913], ["La", 0.821, 0.3321, 0.6867], ["O", 0.9861, 0.4791, 0.5915], ["O", 0.975, 0.9545, 0.8989], ["O", 0.7451, 0.7338, 0.8073], ["La", 0.8702, 0.1209, 0.7491], ["Sr", 0.8205, 0.3173, 0.811], ["La", 0.1905, 0.5419, 0.9369], ["Sr", 0.7076, 0.787, 0.6088], ["O", 0.1654, 0.3275, 0.5906], ["O", 0.6372, 0.7018, 0.9147], ["O", 0.2646, 0.2512, 0.7198], ["Sr", 0.1379, 0.6946, 0.6897], ["O", 0.9679, 0.9639, 0.9664], ["Sr", 0.6875, 0.5569, 0.6876], ["O", 0.0538, 0.4567, 0.661], ["O", 0.7983, 0.6475, 0.967], ["O", 0.4981, 0.9904, 0.5902], ["Sr", 0.3111, 0.4182, 0.8768], ["O", 0.5883, 0.2905, 0.7013], ["O", 0.2319, 0.2342, 0.6558], ["O", 0.9307, 0.1601, 0.7], ["O", 0.9799, 0.7756, 0.8537], ["O", 0.3554, 0.1896, 0.5914], ["O", 0.4318, 0.8795, 0.8334], ["La", 0.3626, 0.1289, 0.6853], ["O", 0.1816, 0.8462, 0.9641], ["O", 0.1232, 0.4004, 0.7828], ["O", 0.359, 0.6891, 0.9675], ["La", 0.5893, 0.4713, 0.9354], ["O", 0.5185, 0.9915, 0.9667], ["Sr", 0.6144, 0.1948, 0.6207], ["La", 0.1608, 0.34, 0.6892], ["O", 0.6984, 0.7597, 0.6567], ["O", 0.18, 0.0139, 0.8175], ["La", 0.4608, 0.8488, 0.8805], ["La", 0.6342, 0.3408, 0.7487], ["Sr", 0.0251, 0.5407, 0.7523], ["O", 0.3263, 0.1763, 0.9651], ["O", 0.4232, 0.2759, 0.9028], ["La", 0.7329, 0.957, 0.6813], ["O", 0.9701, 0.9867, 0.5916], ["O", 0.9871, 0.9907, 0.7654], ["O", 0.7418, 0.4312, 0.649], ["O", 0.8326, 0.136, 0.9669], ["La", 0.1038, 0.182, 0.805], ["Sr", 0.9842, 0.7679, 0.8053], ["La", 0.9388, 0.6036, 0.6254], ["O", 0.6491, 0.3207, 0.9651], ["La", 0.6375, 0.2918, 0.876], ["O", 0.5419, 0.5325, 0.5889], ["Sr", 0.8182, 0.2917, 0.9372], ["Sr", 0.1123, 0.1616, 0.9388], ["O", 0.2926, 0.9254, 0.7141], ["Sr", 0.3623, 0.3943, 0.6183], ["O", 0.4953, 0.0854, 0.765], ["O", 0.7481, 0.1267, 0.653], ["O", 0.6201, 0.1026, 0.9044], ["O", 0.2355, 0.5572, 0.7206]]}, "definitions": "The barrier for holes is the channel's valence edge less the insulator's, and that for electrons is the insulator's conduction edge less the channel's. By our own rule, the glass's valence edge passes over one filled level for every 20 anions, which in oxides usually puts it 0.2 to 0.7 eV under the highest, and with nitrogen can put it further. Its conduction edge passes over up to as many empty levels that are spread over fewer than ten atoms.", "run_times": ["r²SCAN and HSE06 on the channel's crystal (8 atoms): 8 s on 16 vCPUs (Intel Xeon).", "melt, quench and vibrations of the glass with PET-MAD, 6 runs (99 atoms): 923 to 1,396 s each on 4 vCPUs (AMD EPYC, Intel Xeon).", "r²SCAN relaxation of the glass in the DFT code, 6 runs (99 atoms): 155 to 805 s each on 16 vCPUs (AMD EPYC, Intel Xeon).", "levels of the glass in the DFT code, once with HSE06 and twice with dielectric-dependent PBE0, 6 runs (99 atoms): 366 to 593 s each on 16 vCPUs (AMD EPYC).", "melt and quench of the insulator on the channel with PET-MAD, 10 runs (270 atoms): 919 to 2,736 s each on 16 vCPUs (AMD EPYC, Intel Xeon).", "r²SCAN relaxation of the stack in the DFT code, 10 runs (366 atoms): 304 to 736 s each on 16 vCPUs (AMD EPYC, Intel Xeon)."]}